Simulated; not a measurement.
{"film": "amorphous In–Ga–Sn oxide (In:Ga:Sn = 4:1:1)", "defect": "one added H", "series": "Added H atoms in amorphous In–Ga–Sn oxide (In:Ga:Sn = 4:1:1), from site to site", "method": "Plane-wave PAW DFT in our DFT code, at the one k-point (¼, ¼, ¼) and at the film's own fixed lattice. r²SCAN found the structures, with the middle of a smooth cutoff at 330 eV in the searches and then at 540 eV. HSE06, DD-PBE0 and HISS are single points at those structures, at 510 eV. DD-PBE0 has 1/ε∞ = 0.254 of exact exchange, by the film's calculated ε∞, and HISS is a double range-separated hybrid. An even number of electrons was relaxed without spin, and then tested for a lower magnetic state in r²SCAN, but in the hybrids only at saddles with a narrow gap. \"HSE06, relaxed\" is no single point, but has each structure converged again in HSE06. At each charge DFT relaxed starting structures about the site, and for a full shell that stayed there a learned potential proposed more. The lowest form at the site was taken, which needn't be the lowest in the cell. Where hops were searched, it then settled, step by step, into any lower minimum that it reaches with its electrons kept, either over less than 0.2 eV or, if that minimum is no hop away, by a way no higher than its lowest hop. Values are for the settled form unless they say otherwise. H was searched throughout one sphere, of radius 3.5 Å about an O, so its forms lie at different places. At +1 it's a hydroxyl. At −1 it was searched as H⁻ on metal, and separately as a hydroxyl beside two electrons that metals trap within 4.2 Å of the H, and a level takes the lower of those in each method unless it says otherwise. That second search mostly began by drawing two metals together as the O between them made way, or by making room for a lone pair on any Sn, Sb or Ge. It had no learned potential, hops or settling, so how fast its form arises is unknown, and charge 0 wasn't started from it. A formation energy has the Fermi level at the conduction edge, counts O from ½O₂ and H from ½H₂ at rest, and has Kumagai and Oba's correction for a charge's images. A level (q/q′) is the Fermi level at which those charges tie. Levels are counted from the same method's conduction edge in the perfect cell, with its atoms at rest, so a negative one is in the gap and a positive one in the band. That edge is at Γ, from a 2×2×2 mesh. Electrons that spread over more than a quarter of the atoms are the band's, and give no value. Atoms' shares and charges, lengths and harmonic wavenumbers are r²SCAN's. A free energy adds the ideal gas and three modes for each atom that comes or goes, and no other change in the film's vibrations or edges. To see whether the glass itself had relaxed, each full shell's form was undone, with any missing O put back in the best of up to 25 holes. A form one hop away wasn't, and may include such a gain. It's the end of one of the lowest few hops, and others may end lower. A metal counts as bonded to O and to H within 2.65 and 2.45 Å for In, 2.35 and 2.2 Å for Ga and 2.6 and 2.35 Å for Sn. A bond to O is broken or made if it passes that by 0.15 Å on both sides. Coordinates are in Å from the O, the vacant site, the H or the middle of two H.", "film's_making": "The film is modelled by 6 cubic and periodic cells of 155 atoms, with no surface and no hydrogen of their own. They're fully oxidised (In at +3, Ga at +3, Sn at +4), so no cation dopes them, and they have no carriers. A learned potential cooled each from a melt, at 30 K/ps from 1,900 to 700 K, at no pressure. Its cations began mixed at random, and cells so small can't show whether they would separate. r²SCAN relaxed the cells to zero pressure, though a cube keeps a shear stress, mostly of 1 to 2 GPa, and aged them: it put a vacancy (neutral, and +2) or a proton at each O, or a hydride beside each metal atom, relaxed, undid that and relaxed again, and kept forms that were over 0.04 eV lower with no O–O or metal–metal bond. A wider search can still find lower ones. A sputtered or ALD film isn't made so, and its structure may differ.", "known_errors": "A random sample of defects was repeated, across some tens of amorphous oxides of In or Sn with various other cations. At the same structures, 34 r²SCAN levels differed in VASP by 0.03 eV, and 70 formation energies by 0.05 (root mean squares; 2 and 4% of the gap). From each method's conduction edge, 136 levels lay on average 0.53 eV higher in r²SCAN than in the RPA with G₀W₀'s edge, and 0.38 higher in HSE06 (20 and 14% of G₀W₀'s gap). DD-PBE0's and HISS's differed from the RPA's by 2 and 4% of it (root mean squares), though their gaps are 19 and 23% wider. None of those was a one-electron level, or that of a hydroxyl's own search. At 16 sites in ten oxides with other cations than In, Ga and Zn, about 50% more starts were added to r²SCAN's search for a hydroxyl at −1. Fourteen kept their energy within 0.05 eV. One came out 0.09 eV higher, and one 0.74 lower, which lowers its level by about a third of r²SCAN's gap. The following tests are of the same methods in amorphous In–Ga–Zn oxides. At 34 sites r²SCAN's search was repeated with twice the effort and another seed. Of their 60 forms, 49 kept their energy within 0.05 eV. Seven came out lower, by up to 0.4 eV (about 30% of r²SCAN's gap), and four higher, by up to 0.75. Forms in five compositions were relaxed again in cells eight times as large, in r²SCAN at the lower cutoff and with no new search. Some bare vacancies then gave their electrons to the band, and fell by 0.4 to 1.5 eV (30% of r²SCAN's gap or more), so the small cell can hold forms that a film wouldn't. They were all three neutral ones whose filled level lay within 0.3 eV of the conduction edge, three of 13 from there to 0.7, and seven of nine at +1 within 0.6, but none of 13 deeper forms. With electrons kept at the defect, 39 levels moved by 0.05 eV (root mean square; 4% of that gap), and 81 formation energies by 0.06, but 20 others, in which more than five atoms move over 0.5 Å, by 0.18 (15%). Those tests were made before the hydroxyl was searched at −1. With about twice the starts its energy stayed within 0.05 eV at 17 of 24 sites, fell at six, by up to 0.3 eV (about 25% of r²SCAN's gap), and rose at one, by 0.4. A site then also starts from the whole cell's other minima, which lowered about one in eight, by a median of 0.3 eV and up to 1.2. Others may be missed by as much. In cells eight times as large, 20 forms with two electrons trapped beside one H were relaxed again too. Five of the nine whose filled level lay over r²SCAN's conduction edge or within 0.3 eV of it gave them to the band, but none of 11 deeper ones. With their electrons kept, their levels moved by 0.05 eV (root mean square; 3% of r²SCAN's gap). With the hydroxyl, 13 r²SCAN levels differed in VASP by 0.02 eV (2% of the gap), and 11 lay on average 0.57 eV over the RPA's, HSE06's 0.36 over, DD-PBE0's 0.04 under and HISS's 0.06 over (19, 12, 1 and 2% of G₀W₀'s gap). The correction for images puts its whole charge at the H, which by a model of two point charges lowers its level by about 0.02 eV.", "lab_check": "Nothing that this method gives for defects in this film has been checked against measurements. Against six measured amorphous oxides with Sn or Mg, HSE06's gaps were on average 31% too narrow, and HISS's and DD-PBE0's 12 and 15% off (root mean squares). What follows is of the same method in oxides of In, Ga and Zn alone. We found no measured thermodynamic level or formation energy of this defect in an amorphous film, so those and their trends with composition are unchecked. r²SCAN and HSE06 make H a shallow donor in crystalline ZnO, In₂O₃ and β-Ga₂O₃, as H or muonium is observed to be, while DD-PBE0 and HISS put its (+1/−1) level 0.3 eV under β-Ga₂O₃'s conduction edge. In dense amorphous InGaZnO₄ each method makes the lowest H⁺ stabler than the lowest H⁻ up to the conduction edge, in all eight cells, and in HSE06 no neutral atom was stable at any of 58 sites, as measured carriers and muons imply. A hydroxyl beside two trapped electrons, which was searched after that check, is stabler than the cell's lowest H⁺ at the edge in one of them in DD-PBE0 and HISS, and in none in r²SCAN or HSE06. With no bar set, H⁻'s filled level there (at the 50 or so sites where it stood out from the valence band) was on average 27% shallower in HSE06 than a measured state that grows with H but may be OH's, and 3 to 6% deeper in HISS and DD-PBE0. Five of hydrogen's harmonic wavenumbers in crystalline ZnO and In₂O₃ were 5.3% from measured ones in r²SCAN (root mean square, with the stretches' anharmonicity taken out), which just misses our bar of 5%. HSE06's gap of amorphous InGaZnO₄ is 21% under measured ones, and DD-PBE0's and HISS's are 8 to 9% over.", "cell": {"atoms": "In40 Ga10 Sn10 O95", "side_Å": 12.58, "film's_density_g/cm³": 6.61}, "site": "cell 1, site 82, an O that was chosen at random, apart from its cell's others", "cell's_gap_eV": {"r²SCAN": 1.23, "HSE06": 2.22, "DD-PBE0": 2.95, "HISS": 3.2, "HSE06, relaxed": 2.28}, "calculated_static_permittivity_in_the_correction": 15.8, "charges": [{"charge": "+1", "starting_structures": "56, of which 12 went to another place or bonding", "hydrogen_is": "a hydroxyl", "hydrogen": [{"nearest_O_Å": 0.982, "next_O_Å": 1.88, "between_those_O_Å": 2.8, "nearest_O's_metals": "Ga at 1.90 Å (5 O), In at 2.12 Å (6 O)", "Bader_charge_e": 0.61}], "from_the_chosen_site_Å": 2.7, "film's_change": {"furthest_move": "O by 0.49 Å", "bonds_broken": "1 In–O"}, "atoms_within_3.5_Å_xyz": "H 0.00 0.00 0.00; O -0.31 -0.92 -0.12; O 0.51 1.70 -0.63; Ga -0.13 -1.22 -1.98; O 1.75 -0.78 -1.83; In -2.35 -1.29 0.35; O -2.58 0.82 -0.07; O -0.59 0.39 -2.79; In -1.49 2.04 -1.48; O 1.63 -1.83 1.64; In 2.79 -1.14 0.09; Sn 1.66 1.19 -2.27; O -0.28 1.67 2.61; In 0.51 2.96 1.12", "H's_wavenumbers_cm⁻¹": [3397, 1067, 843], "formation_energy_eV": {"r²SCAN": -1.48, "HSE06": -1.36, "DD-PBE0": -1.04, "HISS": -1.0, "HSE06, relaxed": -1.29}, "of_which_the_images'_correction_in_r²SCAN_eV": 0.09, "to_add_for_a_free_energy_eV": {"for its H, against 0.05 bar of H₂": {"100 °C": 0.45, "250 °C": 0.57}}}, {"charge": "0", "searched_without": "any start from the hydroxyl beside trapped electrons, which with one electron may be a form too, and the lowest", "starting_structures": "2, of which 2 gave electrons to the conduction band", "no_form": "r²SCAN found none here, and the hybrids weren't tried."}, {"charge": "−1", "searched_as": "H⁻ on metal", "starting_structures": "45, of which 3 went to another place or bonding and 20 gave electrons to the conduction band", "hydrogen_is": "H on metal", "hydrogen": [{"nearest_O_Å": 2.428, "its_metals": "Sn at 1.72 Å (5 O), In at 2.33 Å (5 O)", "Bader_charge_e": -0.37}], "from_the_chosen_site_Å": 2.29, "film's_change": {"furthest_move": "O by 1.37 Å", "move_over_0.5_Å": "1 O", "bonds_broken": "1 Sn–O"}, "atoms_within_3.5_Å_xyz": "H 0.00 0.00 0.00; Sn -0.60 0.62 1.49; In 0.23 -0.66 -2.22; O 1.68 0.70 -1.61; O -1.28 0.80 -1.94; O -0.55 -1.33 2.12; O -0.15 2.53 0.64; O 1.16 0.61 2.52; O -2.72 -0.15 0.87; O -1.50 -1.90 -1.67; O 2.50 -1.61 0.35; In 1.64 2.61 -0.72; In -1.65 2.65 -1.05; In -2.99 -0.40 -1.42; O 1.01 -2.72 -1.78; Ga -2.36 -1.76 1.85; Ga -0.63 -3.32 -0.83", "H's_wavenumbers_cm⁻¹": [1859, 756, 597], "highest_filled_Kohn–Sham_level_with_over_8%_on_H,_where_near_or_over_the_valence_edge_eV": {"r²SCAN": -0.78, "HSE06": -1.62, "DD-PBE0": -2.34, "HISS": -2.46, "HSE06, relaxed": -1.88}, "formation_energy_eV": {"r²SCAN": 2.17, "HSE06": 2.05, "DD-PBE0": 1.73, "HISS": 1.61, "HSE06, relaxed": 1.98}, "of_which_the_images'_correction_in_r²SCAN_eV": 0.11, "to_add_for_a_free_energy_eV": {"for its H, against 0.05 bar of H₂": {"100 °C": 0.31, "250 °C": 0.43}}}, {"charge": "−1", "searched_as": "a hydroxyl beside two trapped electrons", "starting_structures": "114, of which 82 gave electrons to the conduction band, 5 went to another place or bonding and 2 trapped their charge elsewhere in the film", "hydrogen_is": "a hydroxyl", "hydrogen": [{"nearest_O_Å": 0.989, "next_O_Å": 1.63, "between_those_O_Å": 2.61, "nearest_O's_metals": "In at 2.07 Å (6 O), In at 2.11 Å (5 O)", "Bader_charge_e": 0.63}], "trapped_electrons": {"of_the_highest_filled_level": "Sn with 4 O has 23% (and gains 0.82 e), In with 5 O has 7% (and gains 0.19 e)", "closest_of_those_metals": "Sn–In at 2.88 Å, against 3.83 in the perfect film"}, "from_the_chosen_site_Å": 2.65, "film's_change": {"furthest_move": "Sn by 1.31 Å", "move_over_0.5_Å": "1 Sn and 1 O", "bonds_broken": "2 In–O and 1 Sn–O"}, "atoms_within_3.5_Å_xyz": "H 0.00 0.00 0.00; O -0.91 0.34 0.20; O 1.58 -0.40 -0.11; In -0.76 1.62 1.82; In -2.54 0.41 -1.14; Sn 1.70 -0.53 -2.30; O 0.97 -2.37 -1.70; In 1.75 -2.44 0.67; O -1.32 -2.78 0.25; Ga -0.87 -2.57 -1.49; O 1.46 1.49 2.31; O 1.31 1.61 -2.41; Sn 2.94 0.43 1.15; O -1.89 -1.28 -2.31; O -0.34 3.34 0.22; O -1.68 1.98 -2.30", "H's_wavenumbers_cm⁻¹": [3185, 1142, 703], "trapped_electrons'_Kohn–Sham_level_eV": {"r²SCAN": 0.2, "HSE06": -0.22, "DD-PBE0": -0.88, "HISS": -0.65, "HSE06, relaxed": -0.62}, "formation_energy_eV": {"r²SCAN": 1.31, "HSE06": 1.11, "DD-PBE0": 0.81, "HISS": 0.89, "HSE06, relaxed": 1.0}, "of_which_the_images'_correction_in_r²SCAN_eV": 0.08, "to_add_for_a_free_energy_eV": {"for its H, against 0.05 bar of H₂": {"100 °C": 0.43}}, "relaxed_at_+1,_in_r²SCAN_at_the_lower_cutoff": {"over_the_form_given_at_+1_eV": 1.11, "film's_furthest_atom_from_its_first_place_Å": 1.41}}], "level_(+1/−1)_from_the_conduction_edge_eV": {"r²SCAN": 1.39, "HSE06": 1.24, "DD-PBE0": 0.93, "HISS": 0.94, "HSE06, relaxed": 1.15}, "that_level_with_each_form_at_−1_eV": {"searched as H⁻ on metal": {"r²SCAN": 1.83, "HSE06": 1.71, "DD-PBE0": 1.39, "HISS": 1.3, "HSE06, relaxed": 1.63}, "searched as a hydroxyl beside two trapped electrons": {"r²SCAN": 1.39, "HSE06": 1.24, "DD-PBE0": 0.93, "HISS": 0.94, "HSE06, relaxed": 1.15}}, "stable_charge_at_the_conduction_edge,_before_any_hop": {"r²SCAN": "+1", "HSE06": "+1", "DD-PBE0": "+1", "HISS": "+1", "HSE06, relaxed": "+1"}, "those_methods_agree_on_it": true, "notes": ["In the second form at −1, in r²SCAN and HSE06, the highest filled level lies over the conduction edge or within 0.3 eV of it, so in a larger cell the band may take its electrons.", "In the second form at −1, a start whose charge was trapped further off, and so doesn't count as this defect's, lay 0.7 eV lower in the search.", "In the second form at −1, the film doesn't go back once the defect is undone, but in r²SCAN stays 0.84 eV over where it began."], "note_on_the_runs": "A run of rough relaxations has up to four, with the time of all and the steps of the longest.", "run_times": ["rough r²SCAN relaxations of a search, in our DFT code, 64 runs (155 to 156 atoms): 89 to 3,382 s each on 4 vCPUs (AMD EPYC, Intel Xeon).", "relaxations with a learned potential, and not DFT, 2 runs (156 atoms): 7 s each on one shared H100.", "r²SCAN relaxation and single point, in our DFT code, 5 runs (155 to 156 atoms): 204 to 556 s each on 8 vCPUs (AMD EPYC, Intel Xeon).", "single points in HSE06, DD-PBE0, HISS, with the search for lower states, in our DFT code, 4 runs (155 to 156 atoms): 38 to 48 s each on one H100.", "HSE06 relaxation and single point, in our DFT code, 4 runs (155 to 156 atoms): 21 to 23 s each on one H100.", "r²SCAN force constants by finite differences, in our DFT code, 3 runs (156 atoms): 246 to 316 s each on 8 vCPUs (AMD EPYC).", "the molecule H₂ in each method, in our DFT code (2 atoms): 42 s on one H200.", "single points in r²SCAN, HSE06, DD-PBE0, HISS, with the search for lower states, in our DFT code (155 atoms): 106 s on one H100.", "single points in HSE06, with the search for lower states, in our DFT code (155 atoms): 34 s on one H100."]}